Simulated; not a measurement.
{"formula": "CoV2O6", "space_group": "P-1", "property": "surface energy and band edges", "of": {"face": "(1 1 0)", "termination": "O, with half a plane of O at 0.91 Å, O at 1.18 Å, V at 1.64 Å and V2O2 at 2.12 Å beneath it as cut"}, "method": {"name": "r²SCAN+U (U = 2.3 eV on Co and 1 eV on V) on a slab, with HSE06 for the band edges that are marked so", "program": "dft", "known_error": "Magnets with a gap are untested, and on ten faces of other crystals ionisation energies were on average 0.8 eV too low in r²SCAN and 0.4 eV off in HSE06, and up to 1.7 and 1.1 too low. No slab in those tests had a U."}, "notes": ["The slab was started in the crystal's magnetic order, and no other was tried at the face.", "The moments are sizes, for each element's outermost atoms, however deep those lie. Each is within a sphere whose radius is about 0.4 of its atom's shortest bond, so a change in that bond at the face changes the value by that alone.", "The cut isn't flat, but goes round some atoms.", "The cut breaks 7.7 Co–O (1.99 to 2.13 Å) and 5.1 V–O (2.35 to 2.38 Å) bonds per nm², for the two new faces together.", "The slab is bare and stoichiometric. A learned potential (PET-OMat) chose its cut and starting positions, from which r²SCAN+U relaxed it, with its middle held. A reconstruction may have been missed.", "The remaining notes are on the crystal's structure and ground state.", "In our tests on oxides, the gap in r²SCAN with a U missed measured ones by 0.5 eV on average, and was about as often too wide as too narrow.", "r²SCAN+U can choose the wrong magnetic order, or give one to a crystal that really has none."], "caution": "Some of these results are doubtful; see the notes after them.", "values": {"surface_energy_J_per_m2": 0.51, "ionisation_energy_eV": 8.11, "electron_affinity_eV": 6.21, "ionisation_energy_hse06_eV": 8.51, "electron_affinity_hse06_eV": 5.84, "gap_at_face_eV": 1.9, "tensile_surface_stress_averaged_over_directions_N_per_m": 1.3, "outer_atoms_move_out_from_slab_middle_A": {"O": 0.0}, "moment_within_spheres_of_topmost_atoms_μB": {"Co": 2.52}, "their_moment_within_spheres_in_the_crystal_μB": {"Co": 2.58}}, "structure": {"cell": {"a": 4.799, "b": 7.198, "c": 8.866, "alpha": 102.11, "beta": 90.15, "gamma": 93.88}, "sites": [["Co", "1a", 0, 0, 0], ["Co", "2i", 0.0137, 0.0143, 0.6671], ["V", "2i", 0.1196, 0.5823, 0.7632], ["V", "2i", 0.4545, 0.7121, 0.1066], ["V", "2i", 0.4583, 0.7122, 0.4687], ["O", "2i", 0.1076, 0.8211, 0.8009], ["O", "2i", 0.172, 0.8446, 0.1405], ["O", "2i", 0.173, 0.8438, 0.48], ["O", "2i", 0.2029, 0.5237, 0.2536], ["O", "2i", 0.2981, 0.5252, 0.5858], ["O", "2i", 0.2976, 0.5273, 0.9224], ["O", "2i", 0.3412, 0.1686, 0.3936], ["O", "2i", 0.3443, 0.1676, 0.9897], ["O", "2i", 0.3654, 0.2171, 0.7011]], "relaxed_in": "r²SCAN+U (U = 2.3 eV on Co and 1 eV on V)", "starting_structure": "a measured one from the Crystallography Open Database", "slab": {"atoms": 135, "thickness_A": 19.2, "surface_cell": {"a": 8.87, "b": 8.92, "gamma": 80.3}}}, "ground_state": {"method": "r²SCAN+U", "program": "dft", "energy_above_hull_meV_per_atom": 0, "magnetic_order": "ferromagnetic", "kind_of_order_is_decided_in_this_method": false}, "notes_on_the_results": {"notes": ["In HSE06 the crystal and the slab may have their open shells in different states, so its band edges are less sure.", "In the slab's middle, the orbitals that have a U started from the crystal's own filling. Near its faces they went on from a thinner slab's, which had started from that too. The free atoms were slightly shaken. Some or all of the outer Co ions ended in another filling than the crystal's. The outer ions' other fillings weren't searched, and one may lie lower.", "The remaining notes are on the crystal's structure and ground state.", "The magnetic order is undecided, since the lowest states are too close to rank with confidence."]}, "run_times": {"this_property": ["The learned potential PET-OMat, first guess at the structure, which DFT may not use (27 atoms): 13 s on 4 vCPUs (AMD EPYC).", "The learned potential PET-OMat, screening and relaxations of candidate slabs, 4 runs: from 2.9 min (at most 96 atoms, 1 face) to 10 min (at most 96 atoms, 12 faces) on 16 vCPUs (AMD EPYC), summing to 26 min.", "r²SCAN+U relaxation in a fixed cell, 11 runs (spin-polarised): from 64 s (27 atoms, 54 k-points, 7 steps) to 10 min (54 atoms, 8 k-points, cell with vacuum, 21 steps) on 16 vCPUs (AMD EPYC), summing to 46 min.", "r²SCAN+U single point, 15 runs (spin-polarised): from 18 s (27 atoms, 60 k-points) to 4.5 min (135 atoms, 9 k-points, cell with vacuum) on 16 vCPUs (AMD EPYC), summing to 23 min.", "r²SCAN+U single point with band energies, 5 runs (spin-polarised): from 13 s (27 atoms, 30 k-points, bands at 1 k-point) to 9.8 min (135 atoms, 9 k-points, bands at 20 k-points, cell with vacuum) on 16 vCPUs (AMD EPYC), summing to 28 min.", "HSE06 single point with band energies (27 atoms, 30 k-points, bands at 4 k-points, spin-polarised): 2.0 min on 16 vCPUs (AMD EPYC).", "HSE06 single point, 2 runs (54 atoms, 6 k-points, spin-polarised, cell with vacuum): 1.7 to 2.3 h each on 16 vCPUs (AMD EPYC).", "HSE06 single point, 2 runs (81 atoms, 4 k-points, spin-polarised, cell with vacuum): 4.3 to 7.1 h each on 32 vCPUs (AMD EPYC).", "HSE06 single point, with its SCF unconverged (81 atoms, 4 k-points, spin-polarised, cell with vacuum): 12 min on 32 vCPUs (AMD EPYC).", "Together these used 468 vCPU-hours.", "These runs were for 4 cuts of its faces together."]}}